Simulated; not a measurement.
{"material": "amorphous P₀.₇Mg₀.₃O₂.₀₅ on Si", "family": "amorphous insulators on silicon, germanium and other cubic channels", "design": {"channel": "Si", "host": "P", "guest": "Mg", "share": 0.3, "nitrogen": 0}, "what": "band alignment of amorphous P₀.₇Mg₀.₃O₂.₀₅ and Si(001), as the mean of 10 stacks", "method": "A stack is periodic, with two abrupt interfaces on Si(001), and has no native oxide, interlayer, hydrogen or fixed charge. The insulator has just enough extra anions to take the electrons of the faces' cut bonds. The insulator was melted and quenched between the faces by the learned potential PET-MAD, with every mass set to 25 u, under restraints that keep the channel whole, its back bonds free of anions, the anions apart and the film unpolarised. Then r²SCAN relaxed it for up to about eight steps at one k-point, with the channel's inner planes held, and lined up the two sides by the potentials at their atoms. The insulator's edges are medians over 6 cells of the glass alone, which PET-MAD quenched and r²SCAN relaxed. They are from PBE0 with 1/ε∞ of exact exchange, in one snapshot of PET-MAD's zero-point and 300 K vibrations. The channel's edges are HSE06's at r²SCAN's lattice, with the valence edge raised as spin–orbit coupling raises r²SCAN's. The code is our DFT code, but for the channel's lattice and spin–orbit shift and the glass's ε∞, which are VASP's. The optical permittivity is from r²SCAN in VASP.", "check_against_measurements": {"summary": "This method failed its check, against internal photoemission from one group on 12 channels and photoemission from seven groups on silicon. Between channels, a change in the insulator's conduction edge over the channel's valence edge was 0.68 eV off (root mean square), where 0.5 was allowed and predicting no change gives 0.70. A change of insulator was 0.69 eV off for electrons, against 0.64, and 0.87 for holes, against 0.92. Without silica, both were about twice as far off as predicting no change. Against internal photoemission, the conduction edges of insulators other than silica lay 0.5 eV too low on silicon, on average, and 0.5 eV too high on germanium. Barriers for holes were 0.7 eV too high on average, and Al₂O₃'s and HfO₂'s on silicon 0.9 to 2.3 eV too high. Nine of the alloy channels weren't compared, SiGe among them. The channel's gap, which the barrier for electrons subtracts, is unchecked, as are the density, the permittivity and the bonds.", "properties": {}}, "caveats": ["The potential feels no long-range field, and it sets where the ions near the interface end up, and so the interface's dipole. Melting eight pairs again in r²SCAN moved their mean barriers by up to 0.7 eV, and the standard errors leave that out.", "A stack has a gap if r²SCAN gives it over 0.3 eV at its one k-point. The others are averaged in, and the mean is unsound if they are the majority.", "By our own rule, a cell is partly crystallised if its cations' strongest Bragg peak is over half a perfect crystal's. Glassy ones have 0.15 to 0.4 of it, and some lie between.", "The hybrid's gaps of these glasses can miss those of real films by about 2 eV either way. Silica's is 9.9 eV against a measured 8.9 (Afanas'ev and Stesmans, 2000)."], "percent_of_stacks_with_a_gap": 30.0, "channel_gap_ev": 1.117, "values": {"electron_barrier_ev": null, "hole_barrier_ev": null, "insulator_gap_ev": 9.377, "density_g_cm3": 2.057, "optical_permittivity": 2.02}, "standard_errors_of_sampling": {"electron_barrier_ev": 0.287, "hole_barrier_ev": 0.286, "insulator_gap_ev": 0.139, "density_g_cm3": 0.048, "optical_permittivity": 0.032}, "standard_deviation_between_stacks_ev": 0.871, "with_the_glass_edges_from": {"r2scan": {"electron_barrier_ev": null, "hole_barrier_ev": null}, "hse06": {"electron_barrier_ev": null, "hole_barrier_ev": null}, "dielectric_dependent_pbe0_at_rest": {"electron_barrier_ev": null, "hole_barrier_ev": null}}, "partly_crystallised_but_counted_with_the_rest": {"stacks": "0 of 10", "cells_of_the_glass": "0 of 6"}, "definitions": "The barrier for holes is the channel's valence edge less the insulator's, and that for electrons is the insulator's conduction edge less the channel's. By our own rule, the glass's valence edge passes over one filled level for every 20 anions, which in oxides usually puts it 0.2 to 0.7 eV under the highest, and with nitrogen can put it further. Its conduction edge passes over up to as many empty levels that are spread over fewer than ten atoms.", "notes_on_the_results": {"why_null": "Most of this design's stacks have no gap, so charge can cross their interfaces and pin the line-up. The mean barriers are left null, as are those of each stack with no gap."}, "run_times": ["r²SCAN and HSE06 on the channel's crystal in our DFT code (8 atoms): 26 s on 16 vCPUs (Intel Xeon).", "melt, quench and vibrations of the glass with PET-MAD, 6 runs (113 atoms): 2,626 to 3,773 s each on 4 vCPUs (AMD EPYC).", "r²SCAN relaxation of the glass in our DFT code, 6 runs (113 atoms): 287 to 612 s each on 16 vCPUs (AMD EPYC, Intel Xeon).", "levels of the glass in our DFT code, once with HSE06 and twice with dielectric-dependent PBE0, 6 runs (113 atoms): 266 to 525 s each on 16 vCPUs (AMD EPYC).", "melt and quench of the insulator on the channel with PET-MAD, 10 runs (226 atoms): 773 to 1,288 s each on 16 vCPUs (AMD EPYC, Intel Xeon).", "r²SCAN relaxation of the stack in our DFT code, 10 runs (226 atoms): 145 to 548 s each on 16 vCPUs (AMD EPYC, Intel Xeon)."]}